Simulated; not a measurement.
{"formula": "CoRh2InB", "space_group": "P4/mmm", "property": "Bader charges", "method": {"name": "r²SCAN, with Bader's analysis of the density", "program": "our DFT code", "known_error": "In our tests on over 100 crystals, our DFT code's and VASP's mean charges of an element differed by 0.01 e in the median, and by about 0.3 e at most, in perchlorates, where our DFT code's match a calculation with all the electrons."}, "notes": ["A Bader charge is not an oxidation state: in a salt it's usually smaller, and in an alloy it also counts how the atoms share the space.", "Our own script averages the atoms' charges, and gives any maximum of the density on a bond between two like atoms of a non-metal or metalloid to those atoms.", "Electrons between the atoms, as in an electride, count as an atom's unless the density has a maximum there.", "The remaining notes are on the crystal's structure and ground state.", "r²SCAN puts the magnetic metals Cr, Fe and Co too low in energy beside many of their compounds, so one that has been made can seem unstable, most of all where that element is among its competing phases.", "r²SCAN can give a metal moments that are too large, or that the real one lacks, and can choose the wrong order."], "caution": "The crystal's structure or ground state is in some doubt; see the notes after the results.", "values": {"mean_charges_e": {"Co": 0.25, "Rh": -0.42, "In": 0.76, "B": -0.16}, "mean_basin_volumes_Å3": {"Co": 11.6, "Rh": 16.4, "In": 15.4, "B": 6.6}}, "structure": {"cell": {"a": 4.103, "c": 3.945}, "sites": [["Co", "1a", 0, 0, 0], ["Rh", "2e", 0, 0.5, 0.5], ["In", "1c", 0.5, 0.5, 0], ["B", "1b", 0, 0, 0.5]], "relaxed_in": "r²SCAN", "starting_structure": "a calculated one from the Alexandria database"}, "ground_state": {"method": "r²SCAN", "program": "our DFT code", "energy_above_hull_meV_per_atom": 68, "magnetic_order": "ferrimagnetic", "kind_of_order_is_decided_in_this_method": false}, "notes_on_the_results": {"notes": ["The remaining notes are on the crystal's structure and ground state.", "In its magnetic order, a distortion shifts atoms by up to 0.01 Å, which is averaged out in the structure that is given."]}, "run_times": {"this_property": ["Our DFT code, r²SCAN single point with Bader charges (10 atoms, 648 k-points, spin-polarised): 35 s on 16 vCPUs (AMD EPYC)."]}}